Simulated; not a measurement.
{"material": "amorphous HfO₂", "defect": "Sc in place of Hf", "method": "These results are calculated by density functional theory, in the hybrid HSE06 unless a key names another functional. The film is modelled by 6 periodic cells, with no surface, which were chosen from 12 for a low energy and a wide gap. First the learned potential PET-MAD-S 1.6 quenched them from the melt at about 70 K/ps, with springs to keep hot anions from pairing. r²SCAN then aged each by keeping whichever of over 100 local disturbances lowered it, and r²SCAN+rVV10 relaxed it to zero stress. Plain r²SCAN then relaxed its atoms once more. Each site is a random Hf atom of a cell. The film only relaxes about the defect, and isn't melted or annealed with it, so an impurity that was there during growth may be bonded otherwise. Our plane-wave PAW DFT code relaxed each charge at fixed volume and spin, first in r²SCAN (500 eV) from distorted starts and from the neighbouring charges' structures, and then in HSE06 (450 eV) from the best of those, at Γ. Spin–orbit coupling and zero-point motion are left out. Charged cells have Kumagai and Oba's correction, and vertical levels that of Gake et al., both in our own code, with the film's dielectric constants from perturbation theory in r²SCAN, at Γ in one to three of its cells.", "known_error": "In our tests, mostly on vacancies, H and main-group guests in oxides and nitrides, a site's thermodynamic level in HSE06 moved by 0.05 eV in VASP at the same structures (root mean square), by 0.2 in a cell four times as large, and by 0.2 with 60% more starts, which moved a mean of six sites by 0.1. Most hardly moved, and a few by 1 eV or more. Those starts moved HSE06's vertical levels by 0.4 eV, and formation energies in both HSE06 and r²SCAN by 0.2, apart from two sites in Si₃N₄. Where we compared them, HSE06's gaps of such cells lay from about 1.5 eV under measured ones (SiO₂ and AlN) to about 1 over (Nb₂O₅), so whether a level near an edge is in a real film's gap isn't settled.", "check_against_measurements": "In HSE06, eleven vertical levels in amorphous oxides were 0.9 eV from measured absorption, photoemission and detrapping energies (root mean square), which misses our bar of 0.6, though an absorption also has the attraction that these leave out. The error in a change was 1.2 eV, against 2.1 for predicting none. HSE06's thermodynamic levels in two silicate glasses failed against redox potentials in melts: under 80% of pairs were in order, and changes were worse than predicting none. A melt compensates each charge and these cells don't, and the errors follow the defect's charge, by about 1 eV for each unit.", "definitions": "A level is the Fermi level at which two relaxed charges are equal in energy, whatever barrier lies between them. A vertical level keeps the atoms of its first charge, and has no attraction between electron and hole. Each method's edges are its own highest filled and lowest empty levels of the same cell with nothing added. They can be tail states, and they and the film's own traps can lie on the miscoordinated atoms that a fast quench leaves. U is the level at which a charge gains an electron less that at which it loses one. It is given only at sites where every carrier is on or beside the defect, and the spin on the Sc changes in both steps with no bond between anions made or broken, so its mean needn't be the difference of the mean levels. A carrier counts as spread if under about half of it lies in a sphere of 15 atoms' volume. So small a cell can't hold a shallow, hydrogen-like state. A state with no unpaired electron is spin-restricted. Each method has its own state of each charge, which is the lowest that it found, except that one with a spread carrier has to be 0.7 eV lower to count, and one with a carrier trapped elsewhere 0.5 eV. Charges that weren't tried can be lower, as the film itself can trap further carriers. A bond is any contact within 0.45 Å of the covalent radii's sum that no third atom bridges at over 80°. Formation energies have the Fermi level at the method's own valence edge, and exchange atoms with hcp Sc and hcp Hf. They leave out what the glass itself gained, where undoing the defect shows a gain. If the Sc held all the change, its formal valence would be the charge plus 4. An atom's spin or share is that in its Voronoi cell.", "charges_tried": ["0", "−1"], "site": "5 of 6", "place_angstrom": [10.93, 4.09, 4.29], "bonds_of_the_Hf_that_was_there_in_r2scan": "O at 2.00, O at 2.02, O at 2.09, O at 2.10, O at 2.18, O at 2.19 Å", "the_host_cells_atoms_by_number_of_bonds_in_r2scan": {"Hf": {"5": 1, "6": 17, "7": 16, "8": 1, "9": 1}, "O": {"2": 2, "3": 48, "4": 22}}, "structure_before_relaxing_made_from_the_r2scan_host": {"lattice_angstrom": [[11.121, 0.202, -0.323], [0.203, 11.042, -0.149], [-0.323, -0.149, 10.817]], "positions_angstrom": {"Hf1": [4.98, 5.27, 3.17], "Hf2": [10.66, 5.91, 9.07], "Hf3": [10.78, 9.32, 4.62], "Hf4": [8.72, 0.39, 9.89], "Hf5": [2.32, 7.56, 9.04], "Hf6": [1.1, 0.61, 3.82], "Hf7": [5.89, 2.84, 9.09], "Hf8": [9.4, 3.11, 7.99], "Hf9": [2.0, 3.44, 8.98], "Hf10": [3.6, 10.79, 1.56], "Hf11": [7.27, 9.58, 3.83], "Hf12": [7.41, 6.51, 8.43], "Hf13": [3.95, 2.83, 0.96], "Hf14": [3.06, 3.45, 5.33], "Hf15": [5.07, 8.08, 0.46], "Hf16": [4.77, 7.04, 6.09], "Hf17": [9.9, 5.91, 1.85], "Hf18": [1.32, 6.04, 6.31], "Hf19": [1.15, 1.34, 0.29], "Hf20": [9.69, 2.65, 1.61], "Hf21": [2.74, 8.35, 3.7], "Hf22": [10.43, 8.99, 8.41], "Hf23": [6.66, 0.23, 1.15], "Hf24": [2.11, 5.66, 0.87], "Hf25": [8.87, 1.4, 5.24], "Hf26": [3.83, 10.67, 5.91], "Hf27": [0.79, 0.04, 7.75], "Hf28": [7.2, 9.42, 6.94], "Hf29": [5.41, 1.33, 4.02], "Hf30": [8.52, 8.48, 0.38], "Hf31": [6.93, 5.32, 0.62], "Hf32": [4.43, 10.72, 9.2], "Hf33": [6.43, 3.91, 5.71], "Hf34": [0.59, 8.79, 1.26], "Hf35": [8.18, 6.65, 5.09], "O36": [8.67, 4.35, 1.07], "O37": [10.14, 7.97, 1.64], "O38": [5.57, 1.1, 10.1], "O39": [9.6, 5.77, 3.84], "O40": [1.12, 7.64, 5.08], "O41": [0.56, 7.69, 10.29], "O42": [5.56, 6.47, 1.66], "O43": [5.19, 10.17, 0.38], "O44": [9.01, 8.42, 4.2], "O45": [1.25, 2.38, 4.8], "O46": [3.94, 3.25, 9.78], "O47": [5.96, 7.8, 7.59], "O48": [0.91, 9.47, 3.23], "O49": [6.46, 4.76, 9.46], "O50": [1.7, 5.43, 9.55], "O51": [2.92, 0.15, 7.9], "O52": [0.31, 6.98, 7.92], "O53": [10.58, -0.02, 9.11], "O54": [3.12, 10.57, 3.61], "O55": [3.07, 6.75, 7.3], "O56": [9.07, 7.45, 9.44], "O57": [3.5, 6.95, 0.02], "O58": [9.49, 2.67, 3.74], "O59": [3.82, 1.52, 5.39], "O60": [0.0, 3.83, 8.78], "O61": [4.81, 3.33, 3.99], "O62": [5.56, 10.47, 4.6], "O63": [1.73, 7.18, 2.15], "O64": [0.06, 5.55, 0.54], "O65": [4.97, 1.23, 2.02], "O66": [7.13, 9.21, 1.81], "O67": [4.55, 5.03, 5.66], "O68": [10.21, 1.58, 6.78], "O69": [8.44, 3.38, 6.28], "O70": [6.57, 8.01, 5.03], "O71": [6.51, 7.24, 10.26], "O72": [10.36, 2.31, -0.39], "O73": [5.53, 10.49, 7.42], "O74": [10.8, 5.14, 6.0], "O75": [7.87, 2.03, 8.84], "O76": [2.0, 3.34, 0.27], "O77": [7.16, 0.42, 3.14], "O78": [8.53, 7.67, 6.91], "O79": [7.39, 10.06, 10.35], "O80": [1.75, 4.89, 4.66], "O81": [3.7, 8.69, 5.56], "O82": [8.36, -1.0, 8.35], "O83": [6.99, 5.67, 6.59], "O84": [2.42, 1.56, 2.18], "O85": [3.38, 4.58, 2.01], "O86": [4.05, 6.82, 4.01], "O87": [1.18, 1.61, 9.02], "O88": [6.84, 5.29, 4.09], "O89": [5.77, 3.83, 1.31], "O90": [3.92, 8.78, 2.04], "O91": [2.39, 3.99, 7.09], "O92": [8.87, 5.04, 8.53], "O93": [8.27, 1.39, 0.86], "O94": [10.12, 9.84, -0.04], "O95": [8.08, 10.58, 5.48], "O96": [11.11, 1.24, 1.8], "O97": [1.44, 9.28, 8.47], "O98": [1.82, 10.35, 0.72], "O99": [5.49, 3.0, 7.24], "O100": [10.67, 9.74, 6.53], "O101": [1.69, 10.79, 5.66], "O102": [6.91, 2.06, 5.01], "O103": [10.45, 11.26, 4.11], "O104": [3.31, 0.96, -0.1], "O105": [8.13, 6.72, 1.45], "O106": [3.96, 8.71, 9.39], "O107": [11.02, 4.19, 2.27], "Sc108": [10.93, 4.09, 4.29]}}, "gap_in_hse06_ev": 5.72, "gap_in_r2scan_ev": 4.56, "levels": [{"charges": "0/−1", "above_valence_edge_in_hse06_ev": 1.46, "below_conduction_edge_in_hse06_ev": 4.25, "above_valence_edge_in_r2scan_ev": 0.74, "notes_on_hse06": ["Here the spin changes on the atoms beside the Sc, and hardly on the Sc itself."]}], "vertical_levels": [{"from_charge": "0", "to_charge": "−1", "above_valence_edge_in_hse06_ev": 3.24, "below_conduction_edge_in_hse06_ev": 2.47}, {"from_charge": "−1", "to_charge": "0", "above_valence_edge_in_hse06_ev": 0.04, "below_conduction_edge_in_hse06_ev": 5.67}], "states_in_hse06": [{"charge": "0", "unpaired_electrons": 1, "carriers": "on or beside the defect", "lowest_of_the_charges_tried_at_fermi_levels": "below 1.46 eV", "formation_energy_in_r2scan_ev": 1.99, "bonds_of_the_added_Sc": "O at 1.95, O at 2.08, O at 2.09, O at 2.14, O at 2.17, O at 2.44 Å", "atoms_with_most_spin": [{"atom": "O74", "spin": 0.67, "from_the_added_atom_angstrom": 2.4, "bonds": "Hf at 2.15, Hf at 2.20, Sc at 2.44 Å"}, {"atom": "O39", "spin": 0.29, "from_the_added_atom_angstrom": 2.2, "bonds": "Hf at 2.01, Hf at 2.10, Sc at 2.17 Å"}], "other_minima": [{"uncorrected_energy_over_this_in_hse06_ev": 0.96, "unpaired_electrons": 1}], "unpaired_electrons_tried_in_either_method": [1], "starts": {"HSE06": 3, "r²SCAN": 10}, "largest_force_ev_per_angstrom": 0.018, "relaxed_positions_of_atoms_that_moved_over_0.15_angstrom": {"Hf18": [1.16, 6.34, 6.25], "O40": [1.1, 7.78, 4.98], "O55": [2.92, 6.76, 7.23], "O60": [0.09, 4.0, 8.36], "O74": [10.25, 5.85, 5.75], "O80": [1.61, 4.88, 5.03], "O83": [7.19, 5.61, 6.63], "O91": [2.74, 3.47, 7.2], "O92": [8.92, 4.97, 8.67]}}, {"charge": "−1", "unpaired_electrons": 0, "lowest_of_the_charges_tried_at_fermi_levels": "above 1.46 eV", "formation_energy_in_r2scan_ev": 2.73, "correction_included_in_hse06_ev": 0.24, "bonds_of_the_added_Sc": "O at 1.99, O at 2.12, O at 2.13, O at 2.17, O at 2.19, O at 2.27 Å", "unpaired_electrons_tried_in_either_method": [0], "starts": {"HSE06": 1, "r²SCAN": 7}, "largest_force_ev_per_angstrom": 0.015, "relaxed_positions_of_atoms_that_moved_over_0.15_angstrom": {"Hf8": [9.51, 3.04, 8.08], "Hf18": [1.08, 6.29, 6.25], "Hf35": [8.43, 6.57, 5.16], "O39": [9.46, 5.69, 3.64], "O40": [1.1, 7.77, 5.01], "O55": [2.93, 6.76, 7.23], "O60": [0.09, 3.96, 8.41], "O74": [10.34, 5.77, 5.81], "O80": [1.64, 4.91, 4.97], "O83": [7.25, 5.58, 6.62], "O91": [2.71, 3.49, 7.19], "O92": [8.92, 4.95, 8.69]}}]}